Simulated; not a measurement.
{"formula": "Y2Hf2O5S2", "space_group": "I4/mmm", "property": "effective masses", "method": {"name": "r²SCAN without spin–orbit coupling or phonons, as the bare bands' conductivity masses, averaged over each edge's carriers at 300 K", "program": "The DFT code and BoltzTraP2 26.3.1", "known_error": "In our tests against HSE06 with spin–orbit coupling, r²SCAN's mean masses were 8% off for the electrons of 12 semiconductors and 13% off for the holes of nine, which were mostly too light."}, "notes": ["A carrier's mass is the harmonic mean over directions.", "The distance to the next band is the least at one k-point, among the states within 0.1 eV of the edge.", "Values are capped at 50 mₑ. A heavier mass is only rough, and the interpolation's noise can make it far too light.", "Coordinates of k are in the reciprocal axes of the conventional cell.", "The remaining notes are on the crystal's structure and ground state.", "The gap in r²SCAN is typically 20 to 30% too narrow, by our tests."], "structure": {"cell": {"a": 3.91, "c": 23.669}, "sites": [["Y", "4e", 0, 0, 0.328], ["Hf", "4e", 0, 0, 0.0821], ["O", "2a", 0, 0, 0], ["O", "8g", 0, 0.5, 0.1071], ["S", "4e", 0, 0, 0.2073]], "relaxed_in": "r²SCAN", "starting_structure": "a calculated one from the Alexandria database"}, "values": {"electron_mass_mₑ": 0.6, "electron_masses_by_direction_mₑ": {"in the ab plane": 0.4, "along c": 35}, "electron_density_of_states_mass_mₑ": 1.0, "effective_density_of_conduction_states_at_300_K_per_cm3": 2.6e+19, "conduction_bottom_at": "zone-boundary point k = (0, 0, 1)", "distance_to_the_next_conduction_band_eV": 0.19, "hole_mass_mₑ": 0.83, "hole_masses_by_direction_mₑ": {"in the ab plane": 0.55, "along c": "over 50"}, "hole_density_of_states_mass_mₑ": 2.6, "effective_density_of_valence_states_at_300_K_per_cm3": 1e+20, "valence_top_at": "Γ", "distance_to_the_next_valence_band_eV": 0.0}, "ground_state": {"method": "r²SCAN", "program": "dft", "energy_above_hull_meV_per_atom": 26, "magnetic_order": "none"}, "notes_on_the_results": {"notes": ["The valence band comes within 0.02 eV of its top at the zone-boundary point k = (0, 0, 1) too.", "Holes, whose edge lies at Γ: 0.55 mₑ in the ab plane and 3100 along c, with a harmonic mean of 0.83. Their band comes within 0.02 eV of that edge at the zone-boundary point k = (0, 0, 1), where the gap counts as direct. Their density-of-states mass, with all bands and valleys, is 2.57 mₑ. Two bands meet at the edge."]}, "run_times": {"this_property": ["r²SCAN single point with band energies, 3 runs (11 atoms, 49 k-points): from 5 s (bands at 1 k-point) to 20 s (bands at 69 k-points) on 4 vCPUs (AMD EPYC), summing to 43 s.", "r²SCAN single point with band energies, 4 runs (11 atoms, 49 k-points): from 10 s (bands at 151 k-points) to 14 s (bands at 252 k-points) on 16 vCPUs (AMD EPYC), summing to 50 s.", "BoltzTraP2, band interpolation and Boltzmann transport (11 atoms, 6 bands, 492 irreducible k-points): 12 s on 4 vCPUs (AMD EPYC).", "Together these used 17 vCPU-minutes."]}}